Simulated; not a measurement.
{"formula": "Ba3NpNb2O9", "space_group": "P-3m1", "property": "band gap", "method": {"name": "HSE06, without phonons or spin–orbit coupling", "program": "dft", "known_error": "In our tests HSE06 left no gap in two magnets that are measured to have one of about 1 eV or more."}, "notes": ["The calculation keeps the crystal's symmetry, so it could miss a gap that needs orbitals or charges to order, or atoms to pair.", "Spin–orbit coupling, which is left out, can open a gap in a partly filled 4d or 5d shell.", "The remaining notes are on the crystal's structure and ground state.", "A partly filled 5f shell has several states in r²SCAN, and a calculation can end in one that is up to 0.1 eV per atom above the lowest, with another gap and another ranking of the magnetic orders.", "The ground state's moments on neptunium are the spins alone, without the orbital moments that spin–orbit coupling brings. The real moments on neptunium, and their order, may be quite different, or they may vanish.", "Without a U, r²SCAN can turn an insulating oxide or halide with moments into a metal.", "r²SCAN can give a metal moments that are too large, or that the real one lacks, and can choose the wrong order."], "caution": "The crystal's structure or ground state is in some doubt; see the notes after the results.", "structure": {"cell": {"a": 5.948, "c": 7.319}, "sites": [["Ba", "1a", 0, 0, 0], ["Ba", "2d", "1/3", "2/3", 0.3261], ["Np", "1b", 0, 0, 0.5], ["Nb", "2d", "1/3", "2/3", 0.8444], ["O", "3e", 0.5, 0, 0], ["O", "6i", 0.1735, 0.8265, 0.68]], "relaxed_in": "r²SCAN", "starting_structure": "a calculated one from the Alexandria database"}, "values": {"band_gap_eV": 0.0}, "ground_state": {"method": "r²SCAN", "program": "dft", "energy_above_hull_meV_per_atom": 39, "band_gap_eV": 0.0, "band_gap_with_spin_orbit_eV": 0.0, "magnetic_order": "antiferromagnetic"}, "notes_on_the_results": {"notes": ["The remaining notes are on the crystal's structure and ground state.", "The ground state's Fermi level lies about 0.7 eV above a gap of about 0.7 eV, with 4 electrons between them for every 30 atoms. r²SCAN puts the filled 5f levels of neptunium too high and the empty ones too low, which can close a gap.", "Spin–orbit coupling takes the ground state's density of states at the Fermi level from 0.29 to 0.37 per eV per atom."]}, "run_times": {"this_property": ["HSE06 single point with band energies (30 atoms, 50 k-points, bands at 6 k-points, spin-polarised): 23 min on 32 vCPUs (Intel Xeon).", "PBEsol+U single point, 3 runs (30 atoms, 9 k-points, spin-polarised): 38 to 46 s each on 4 vCPUs (Intel Xeon), summing to 2.1 min.", "PBEsol+U search for the lowest filling of the orbitals (30 atoms, 9 k-points, spin-polarised, light settings): 3.1 min on 4 vCPUs (Intel Xeon).", "HSE06 single point with band energies, with its SCF unconverged, 4 runs (30 atoms, 50 k-points, bands at 6 k-points, spin-polarised): 3.5 to 10 min each on 32 vCPUs (Intel Xeon), summing to 28 min.", "Together these used 28 vCPU-hours."]}}